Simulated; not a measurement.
{"formula": "Sc3GaO6", "space_group": "R-3", "property": "point defect", "of": {"defect": "interstitial Sc"}, "method": {"name": "r²SCAN supercell at one k-point, searched from several starting structures in PBEsol, corrected for its size, and set against HSE06's band edges", "program": "VASP 6.6.1, with our DFT code for the band edges and the permittivity, and pydefect 0.10.1 for the correction", "known_error": "This sort of defect wasn't checked systematically, but donors' levels deeper than 0.1 eV were 0.4 eV from measured ones on average, and anion vacancies' 0.6 eV; formation energies were 0.5 eV off for Schottky and Frenkel pairs, nearly all in halides, and a like calculation of neutral oxygen vacancies was 0.8 eV off."}, "notes": ["Charges from +3 to −3 were calculated, in a supercell of 80 atoms whose images lie 10.2 Å apart. There, at one mean-value k-point, away from Γ, VASP relaxed 19 defect structures with PBEsol, and then, with r²SCAN, the best at each charge that the defect held. A relaxation stops, often at its first step in the second functional, once it is predicted to gain under 4 meV more in the first or 8 meV in the second, and that gain is counted. One that runs out of steps may have up to 50 meV left. The size correction (after Kumagai and Oba) uses a static permittivity of 12.9 to 14.4 by axis.", "Where Sc has a partly filled d or f shell, its levels are less sure, since r²SCAN misplaces such a shell.", "The remaining notes are on the crystal's structure and ground state.", "The gap in r²SCAN is typically 20 to 30% too narrow, by our tests."], "caution": "Some of these results are doubtful; see the notes after them.", "values": {"host_band_gap_eV": 6.26, "stable_charges": [3, 1, 0], "further_charges_may_be_stable": true, "transition_levels": [{"charges": "+3/+1", "above_valence_band_eV": 3.42, "below_conduction_band_eV": 2.84}, {"charges": "+1/0", "above_valence_band_eV": null, "below_conduction_band_eV": null}], "formation_energy_with_fermi_level_at_valence_band_top_eV": {"+3": -5.24, "+2": -1.46, "+1": 1.6, "0": null, "-1": 13.58, "-2": 20.14, "-3": 25.72}, "formation_energy_with_fermi_level_in_mid_gap_eV": 4.15, "growth_for_these_energies": {"favours_the_defect": "most", "chemical_potentials_from_elements_at_0_K_eV": {"Sc": -4.6}, "in_equilibrium_with": ["the phases into which the crystal would decompose, in its place", "solid Sc₂O₃ from the Materials Project", "solid GaO from our own calculations"]}, "opposite_growth": {"chemical_potentials_from_elements_at_0_K_eV": {"Sc": -7.99}, "in_equilibrium_with": ["the phases into which the crystal would decompose, in its place", "O₂ gas at 1000 K and 1 bar", "solid ScGaO₃ from the Materials Project"], "adds_to_formation_energy_eV": 3.4}, "unpaired_electrons": {"+3": 0, "+1": 0, "0": 1}, "capture_of_a_carrier": {"charge_before": 2, "captures": "electron", "zero_phonon_line_eV": 3.2, "relaxation_energy_eV": 2.0, "mean_phonon_energy_meV": 31, "huang_rhys_factor": 63.8, "classical_barrier_to_nonradiative_capture_eV": 0.18, "emission_peak_if_radiative_eV": 1.19, "emission_width_at_300_K_eV": 0.8}}, "structure": {"cell": {"a": 8.773, "c": 10.228}, "sites": [["Sc", "18f", 0.0421, 0.2673, 0.2057], ["Ga", "3a", 0, 0, 0], ["Ga", "3b", 0, 0, 0.5], ["O", "18f", 0.0253, 0.2077, 0.4006], ["O", "18f", 0.0272, 0.1867, 0.8791]], "relaxed_in": "r²SCAN", "starting_structure": "a calculated one from the Alexandria database"}, "ground_state": {"method": "r²SCAN", "program": "our DFT code", "energy_above_hull_meV_per_atom": 11, "magnetic_order": "none"}, "notes_on_the_results": {"notes": ["Aligned by the mean electrostatic potential, HSE06's valence-band top lies 0.72 eV below r²SCAN's, and its conduction-band bottom 0.58 eV above r²SCAN's, whose gap is 4.96 eV with the supercell's settings. Unless it is said below, a deep level stays put while those edges move, so its depth changes by that edge's shift.", "The level (+3/+1) takes more than one electron at once (negative U), and there the charge +2 lies 0.36 eV higher. No negative state was found to be stable in the gap (though the crossing (0/−3) lies only 0.03 eV inside the conduction band). It isn't clear whether one of its orbitals shifts with a band edge from r²SCAN to HSE06, which leaves its donor level (between 0.45 and 1.03 eV below the conduction-band bottom) unsettled.", "At a charge of +3, it has 6 O at 2.00 to 2.17 Å. At a charge of +1, it has 6 O at 1.99 to 2.32 Å, and one Ga atom has moved 1.5 Å away from it. At a charge of 0, with one unpaired electron and 52% of the atoms' spin on three Sc, it has 6 O at 1.99 to 2.34 Å, and one Ga atom has moved 1.5 Å away from it.", "At a charge of −3 it or the atoms near it can rearrange, but the best such structure that was found misses being stable by 0.10 eV where it comes nearest: it has 6 O at 2.24 to 2.39 Å, 1 Ga at 2.46 Å and 2 Sc at 2.66 to 2.73 Å.", "These energies put the crystal 11 meV per atom above its competing phases of other formulas, which is within the functional's error, so it is taken as level with them, which narrows the chemical potentials' range or fixes them. From its element at 0 K, whatever else that would form, it costs 4.60 eV less.", "At a charge of +2 the defect can capture an electron from the conduction-band bottom, which frees 3.20 eV. The atoms then move, by 8.0 amu^½ Å in mass-weighted distance, and give 2.00 eV to phonons, so the emission peaks at 1.19 eV. Of that relaxation, 0.30 eV is the correction for the cell's size, mostly for the ions' polarisation beyond it. The motion and its forces are only those within the cell. By the forces that set off that motion, the phonons' mean energy is 31 meV, and so the Huang–Rhys factor is 64. That makes the band 0.59 eV wide at half its height in the cold, and 0.80 eV at 300 K. The two states' parabolas cross 0.18 eV up, which is the classical barrier to capture without light. Any error in HSE06's gap passes into these energies. This capture is at the level (+2/+1), 3.06 eV above the valence-band top and 3.20 eV below the conduction-band bottom. That isn't among the levels above, since the state at a charge of +2 misses being stable by 0.36 eV where it comes nearest. In that state, with one unpaired electron and 69% of the atoms' spin on one Sc and one Ga, it has 6 O at 2.05 to 2.28 Å. Stiff modes rule the phonons' mean energy, so the Huang–Rhys factor is a lower bound. The electron is taken from its band's edge, though by this method it first traps itself in this crystal, by perhaps 0.24 eV, which would lower the zero-phonon line by as much. In our tests in GaN, this method's emission peaks were 0.15 to 0.9 eV too low.", "These numbers aren't settled, and are only for information. With the Fermi level at the valence-band top, the formation energy came out at 6.83 eV at a charge of 0. Counted from the valence-band top, the runs put the level (+1/0) at 5.23 eV.", "O₂ is taken as no richer than at 1000 K and 1 bar, and all else is at 0 K. With the Fermi level less than 1.75 eV above the valence-band top its energy is below zero, so it would form until it had pushed the Fermi level back.", "At a charge of −2, where it isn't stable, the last carriers may be the band's own, which only so small a cell holds near the defect. The size correction reaches 1.7 eV, so the energy at a charge of +3 is less sure. Each charge's spin was chosen in PBEsol, at a k-point that splits degenerate levels, so a higher one may be the true one. Only its likeliest places were calculated, so a lower one may have been missed. Only the nearest neighbours are listed, so longer bonds may be left out. HSE06 often makes so wide a gap too narrow, by a few tenths of an eV or, in the widest, by over 2 eV, so levels may lie further from one edge or both than is given, and one just inside the true gap may be missed. The edges' error also passes into the formation energies of charged states, and of those with a shallow or localised carrier.", "The remaining notes are on the crystal's structure and ground state.", "Learned potentials relaxed some other structures of this formula and put them higher, and DFT didn't calculate them, so one may still be lower."]}, "run_times": {"this_property": ["Our DFT code, r²SCAN single point (20 atoms, 54 k-points): 9 s on 4 vCPUs (Intel Xeon Platinum 8259CL).", "Our DFT code, HSE06 single point with band energies (20 atoms, 3×3×3 k-mesh, bands at 4 k-points): 95 s on 16 vCPUs (Intel Xeon).", "Our DFT code, r²SCAN single point with band energies (20 atoms, 81 k-points, bands at 4 k-points): 8 s on 4 vCPUs (Intel Xeon 6975P-C).", "Our DFT code, r²SCAN DFPT Γ-point phonons, permittivity and Born charges with their ground state (20 atoms, 54 k-points, further k-points of its own for the field's response): 75 s on 4 vCPUs (AMD EPYC 9R45).", "pydefect, finite-size charge corrections, 24 runs: 2 to 4 s each on 4 vCPUs, summing to 62 s.", "Its runs, timed or not, include those on the perfect crystal, and any on an element, but not those behind its hull of competing phases."]}}